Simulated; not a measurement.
{"what": "the O 1s, Ti 2p and N 1s XPS lines at a defect", "defect": "O in place of N", "place": "in the electrode's outer plane at interface 1", "stack": "amorphous ZrO₂ between TiN(001) electrodes with 5.2 more O per nm²", "series": ["XPS lines: O in place of N, in a stack of amorphous ZrO₂ between TiN(001) electrodes with 5.2 more O per nm², by its depth"], "model": "The clean cell has 298 atoms and an area of 116 Å², with sides of 10.8 and 10.8 Å. It repeats the electrode and the oxide with no vacuum, so it's a shorted capacitor with two interfaces, whose outer planes of metal are 19.7 Å apart. The electrode is 5 atomic planes of rock-salt TiN(001). It has r²SCAN's lattice. The oxide has 6 O atoms beyond its formula for each interface. So thin a glass lies partly in layers along the electrodes. The learned potential PET-MAD melted the oxide and cooled it over 19 ps to its bulk's density, with springs that kept the electrode whole and the layers from mixing. r²SCAN took the lowest of 3 such stacks, tried 28 local disturbances on it (none of the last round lowered it by over 0.06 eV), and relaxed its atoms and period. It is one model, and a real interface has many structures. A barrier comes from a straight line through the oxide's inner potentials, extended towards the metal, though in a glass they can bend. ", "method": "XPS binding energies by ΔSCF in VASP 6.6.1, with plane waves to 420 eV and PAW potentials, in the meta-GGA r²SCAN, the meta-GGA LAK and the GGA PBEsol, each self-consistent. A binding energy is the total energy with one core electron taken from one atom, less the ground state's, with the atoms held. The valence electrons relax about the hole. The hole is spherical and has no spin, and the other core electrons are frozen, so there are no multiplets, spin–orbit splittings, satellites or widths. The structures were relaxed beforehand in our DFT code's r²SCAN. The runs have the one k-point (¼, ¼, 0), 0.2 eV of Gaussian smearing and no spin. The electron goes to the Fermi level, so the cell stays neutral. The hole's periodic images are removed by this study's own model of a Gaussian charge between grounded plates, with the oxide's calculated optical permittivity. The metal's electrons screen the hole, partly on its own atom, whose gain is counted in the bands within about 1 eV of the Fermi level. Holes are made only in the metal and within about 5.5 Å of it, since in so small a cell a further one and its images can pull the oxide's conduction band down to the Fermi level. The defect has the lowest form that a search found near its site, from starts that were built by rule or proposed by learned potentials. It's named as it was built, and its bonds show what it became. Only a few of the added and near atoms have a hole. Most near ones were picked for a bond to an added atom or for the largest change of their potential in our DFT code, so they aren't typical. The Fermi level sets its charge. Its own images are removed by that model too, with the static permittivity and a charge that is fitted to the far atoms' levels. The PAW files are N, O, Ti_sv and Zr_sv. Where mixing didn't settle, a run went on by direct minimisation, and any error from FEXCP is that first try's.", "known_errors": "Against measurements, this study's HSE06 values (r²SCAN's at metals) were off on average by 0.32 eV (28.4%) in 55 shifts of atoms at interfaces or defects (with the right sign in 50 of the 51 of 0.3 eV or more), 0.33 eV (12.1%) in 16 shifts between layers (with the right sign in 16 of the 16 of 0.3 eV or more) and 0.42 eV (42% of a typical shift of 1 eV) in 38 lines counted from another element's or from a metal's Fermi level. Our marks are 25% with nine right signs in ten for each of the first two groups, and 0.5 eV for the third. By those, the first misses. Without GeO₂'s values, whose miss led us to change Ge's PAW file, the first group was 0.29 eV (26.6%) off, and the first misses. 49 more measured values have no calculated one. A measured peak's assignment to a bonding is itself often inferred, and some were measured on another shell, as Ga's and Ge's 3d. Of the shifts in the first two groups, O's 12 were 0.50 eV (32.1%) off. As a test of the frozen core, HSE06's shifts between gas molecules were set against all-electron ΔSCF in PySCF: O 1s was, on average over 15 shifts, 0.02 eV (1%) off; Ti 2p was, in one shift, 0.29 eV (7%) too large; N 1s was, on average over 5 shifts, 0.07 eV (2%) off. The oxide's binding energies include this model's interface dipole, and are probably too high: against 18 measurements, such stacks' barriers for electrons in our DFT code's HSE06 were 0.8 eV off on average (25%) with oxidised interfaces and 1.3 eV (42%) with stoichiometric ones, mostly too low. In r²SCAN, in two stacks on Ru, a 4 × 4 mesh of k-points lowered the metal's line by 0.12 to 0.13 eV, which can be most of a metal atom's shift, and six of the oxide's by up to 0.06 eV (6% of a shift of 1 eV). In four stacks, twice the area moved eight of the oxide's lines by −0.07 to +0.12 eV. It raised most those whose hole draws part of an electron into the oxide, as happens where the barrier is low. ", "conventions": "A shift is positive where the binding energy is higher, and counts from a layer's mean line in the clean stack: O 1s from that of the amorphous ZrO₂ and Ti 2p and N 1s from that of the electrode. A mean line is that of the layer's regular inner atoms, with their mean initial state and the mean screening of up to three of them. In the oxide they are those 3 to 5.5 Å from the metal, which screens them more than it would a thick film, and so unevenly that this zero is uncertain by a few tenths of an eV. A shift's initial-state part is that of the core's Kohn–Sham level in the ground state, and its final-state part is the rest, which comes from how the hole is screened. Each binding energy is calculated as a difference from the same line in a gas, and put on an absolute scale by the measured O 1s at 539.9 eV in H₂O (as given in Huang, J. Chem. Theory Comput., 20, 7990, 2024), Ti 2p₃/₂ at 465.4 eV in TiCl₄ (as given in Kahk, Faraday Discuss., 236, 364, 2022) and N 1s at 405.56 eV in NH₃ (as given in Huang, J. Chem. Theory Comput., 20, 7990, 2024). A shift uses no measured value. Bader charges are our DFT code's, in r²SCAN, without the hole. Atoms keep their numbers in the clean stack. A depth counts from the plane that divides two layers, which an interface's own atoms can lie on either side of. Added atoms follow the last. A change is an atom's binding energy with the defect, less its own in the clean stack. Places in Å count from the defect's centre, with z across the layers.", "mean_lines_of_the_clean_stack": [{"line": "Ti 2p", "layer": "electrode", "inner_atoms": 13, "of_which_a_hole_counts_in_the_mean": 1, "shift_eV": "the zero", "Ti 2p₃/₂ binding energy from the Fermi level, eV": {"r²SCAN": 455.08, "LAK": 454.96, "PBEsol": 455.53}, "standard_deviation_of_their_initial_state_shifts_in_PBEsol_eV": 0.03}, {"line": "N 1s", "layer": "electrode", "inner_atoms": 13, "of_which_a_hole_counts_in_the_mean": 1, "shift_eV": "the zero", "N 1s binding energy from the Fermi level, eV": {"r²SCAN": 397.28, "LAK": 397.23, "PBEsol": 397.49}, "standard_deviation_of_their_initial_state_shifts_in_PBEsol_eV": 0.04}, {"line": "O 1s", "layer": "amorphous ZrO₂", "inner_atoms": 32, "of_which_a_hole_counts_in_the_mean": 3, "shift_eV": "the zero", "O 1s binding energy from the Fermi level, eV": {"r²SCAN": 530.0, "LAK": 529.97, "PBEsol": 530.13}, "standard_deviation_of_their_initial_state_shifts_in_PBEsol_eV": 0.21, "part of the line that is screening by the other layers, in the continuum model, eV": -0.31}], "the_same_atoms_in_the_clean_stack": [{"atom": "Ti128", "place": "0.5 Å outside the electrode's outer plane at interface 1", "bonds_angstrom": {"O154": 1.92, "N120": 2.02, "O167": 2.028, "N108": 2.155, "N121": 2.308, "N127": 2.321, "N98": 2.654}, "bader_charge": 2.1, "Ti 2p shift, eV": {"r²SCAN": 1.18, "LAK": 1.22, "PBEsol": 1.02}, "parts_of_PBEsol's_shift_eV": {"initial_state": 0.94, "final_state": 0.08}, "Ti 2p₃/₂ binding energy from the Fermi level, eV": {"r²SCAN": 456.26, "LAK": 456.18, "PBEsol": 456.54}}, {"atom": "N84", "place": "2.2 Å into the electrode from the electrode's outer plane at interface 1", "bonds_angstrom": {"Ti95": 2.114, "Ti96": 2.122, "Ti88": 2.128, "Ti87": 2.139, "Ti66": 2.145, "Ti118": 2.287}, "bader_charge": -1.79, "N 1s shift, eV": {"r²SCAN": -0.4, "LAK": -0.42, "PBEsol": -0.37}, "parts_of_PBEsol's_shift_eV": {"initial_state": -0.29, "final_state": -0.08}, "N 1s binding energy from the Fermi level, eV": {"r²SCAN": 396.87, "LAK": 396.81, "PBEsol": 397.12}}], "with_the_defect": [{"place": "in the electrode's outer plane at interface 1", "new_bonds_angstrom": {"Ti88–O299": 2.0, "Ti110–O299": 2.31, "Ti118–O299": 2.22, "Ti119–O299": 2.23, "Ti128–O299": 2.24}, "atoms_with_a_hole": [{"atom": "O299", "which": "added", "place": "in the electrode's outer plane at interface 1", "bonds_angstrom": {"Ti88": 2.003, "Ti118": 2.219, "Ti119": 2.233, "Ti128": 2.241, "Ti110": 2.306}, "bader_charge": -1.34, "O 1s shift, eV": {"r²SCAN": 0.44, "LAK": 0.48, "PBEsol": 0.4}, "parts_of_PBEsol's_shift_eV": {"initial_state": 1.06, "final_state": -0.66}, "O 1s binding energy from the Fermi level, eV": {"r²SCAN": 530.44, "LAK": 530.45, "PBEsol": 530.53}}, {"atom": "Ti128", "which": "bonded to the added O", "place": "0.5 Å outside the electrode's outer plane at interface 1", "bonds_angstrom": {"O154": 1.895, "N120": 2.012, "O167": 2.058, "N121": 2.195, "O299": 2.241, "N127": 2.316, "N98": 2.641}, "bader_charge": 2.12, "Ti 2p shift, eV": {"r²SCAN": 1.26, "LAK": 1.29, "PBEsol": 1.11}, "parts_of_PBEsol's_shift_eV": {"initial_state": 1.14, "final_state": -0.03}, "Ti 2p₃/₂ binding energy from the Fermi level, eV": {"r²SCAN": 456.34, "LAK": 456.25, "PBEsol": 456.64}, "change_eV": {"r²SCAN": 0.08, "LAK": 0.07, "PBEsol": 0.1}, "parts_of_PBEsol's_change_eV": {"initial_state": 0.19, "final_state": -0.09}}, {"atom": "N84", "which": "2.9 Å from the defect's centre", "place": "2.2 Å into the electrode from the electrode's outer plane at interface 1", "bonds_angstrom": {"Ti95": 2.116, "Ti96": 2.119, "Ti88": 2.128, "Ti87": 2.135, "Ti66": 2.154, "Ti118": 2.265}, "bader_charge": -1.79, "N 1s shift, eV": {"r²SCAN": -0.33, "LAK": -0.34, "PBEsol": -0.3}, "parts_of_PBEsol's_shift_eV": {"initial_state": -0.25, "final_state": -0.05}, "N 1s binding energy from the Fermi level, eV": {"r²SCAN": 396.95, "LAK": 396.89, "PBEsol": 397.19}, "change_eV": {"r²SCAN": 0.07, "LAK": 0.08, "PBEsol": 0.07}, "parts_of_PBEsol's_change_eV": {"initial_state": 0.05, "final_state": 0.02}}], "near_atoms_angstrom": {"O299": [0.0, 0.0, 0.0], "Ti88": [0.03, 0.04, -2.0], "Ti118": [0.4, -2.16, 0.32], "Ti119": [-2.18, -0.42, 0.27], "Ti128": [-0.22, 2.12, 0.69], "Ti110": [2.16, 0.42, 0.68], "O167": [0.99, 1.1, 2.0], "N84": [0.4, -2.06, -1.94], "O227": [-1.93, -0.21, 2.1], "N85": [-2.1, -0.39, -1.91], "N80": [2.06, 0.43, -1.95], "N98": [-0.42, 2.09, -1.94], "O252": [0.51, -2.0, 2.13], "N114": [-1.67, -2.45, 0.09], "N127": [-2.45, 1.69, 0.22], "N107": [2.48, -1.68, 0.11], "N120": [1.64, 2.55, 0.04]}, "PBEsol's initial-state changes of the near atoms' lines, with no hole, eV": {"Ti88 2p": 0.11, "Ti118 2p": 0.09, "Ti119 2p": 0.07, "Ti128 2p": 0.19, "Ti110 2p": 0.15, "O167 1s": 0.01, "N84 1s": 0.05, "O227 1s": 0.04, "N85 1s": 0.04, "N80 1s": 0.02, "N98 1s": 0.04, "O252 1s": 0.03, "N114 1s": 0.0, "N127 1s": 0.04, "N107 1s": 0.04, "N120 1s": 0.02}}], "agreement_of_the_functionals_on_the_changes": {"margin": 0.1, "all methods": {"on_each_atom's_sign": {"agree": 0, "disagree": 0, "too_close_to_tell": 2}, "on_each_pair's_order": {"agree": 0, "disagree": 0, "too_close_to_tell": 1}}, "LAK against r²SCAN": {"on_each_atom's_sign": {"agree": 0, "disagree": 0, "too_close_to_tell": 2}, "on_each_pair's_order": {"agree": 0, "disagree": 0, "too_close_to_tell": 1}, "mean_difference": 0.0, "mean_absolute_difference_as_percent_of_the_mean_size": null, "mean_absolute_difference_in_changes_between_atoms_as_percent_of_their_mean_size": null}, "PBEsol against r²SCAN": {"on_each_atom's_sign": {"agree": 0, "disagree": 0, "too_close_to_tell": 2}, "on_each_pair's_order": {"agree": 0, "disagree": 0, "too_close_to_tell": 1}, "mean_difference": 0.01, "mean_absolute_difference_as_percent_of_the_mean_size": null, "mean_absolute_difference_in_changes_between_atoms_as_percent_of_their_mean_size": null}}, "median minutes for one hole on 32 CPUs, with each functional starting from the last one's orbitals": {"PBEsol": 10.4, "r²SCAN": 7.6, "LAK": 6.8}, "run_times": ["single points of the ground state in VASP, in PBEsol, then r²SCAN, then LAK, 2 runs (298 atoms): 1,364 to 1,568 s each on 32 vCPUs (AMD EPYC).", "single points with a core hole in VASP, in PBEsol, then r²SCAN, then LAK, 10 runs (298 atoms): 994 to 2,236 s each on 32 vCPUs (AMD EPYC, Intel Xeon)."]}